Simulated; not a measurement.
{"formula": "Rb2PbF6", "space_group": "P-3m1", "property": "relaxed structure and formation energy", "method": {"name": "r²SCAN", "program": "dft", "known_error": "On oxides and halides in our tests, it missed measured formation enthalpies by 0.07 eV per atom and volumes by 1% on average. Its competing phases and elements may have used any of our builds. Put on one zero, their energies agreed within 0.13 meV per atom in nine of ten, but about one magnetic run in fifty ended in another state."}, "notes": ["A learned potential took the relaxation's first steps, and DFT finished it. No distortion of lower symmetry was looked for, except any that an order of spins or orbitals brings, so the crystal may be unstable against one.", "The values with spin–orbit coupling rest on a further run, with no atom moved. All the others leave it out. In our tests on four compounds of Pb, formation energies lay 0.12 eV per atom below measured enthalpies on average without the coupling, and 0.03 below with it.", "The hull is built from a list of measured and predicted phases of these elements, in the same method. Most of those were relaxed by a learned potential and then loosely by DFT, which in a few left the potential's cell as it was.", "Without spin–orbit coupling, which lowers free atoms of Tl, Pb, Bi and Po, the cohesive energy is too high.", "The formation energy is relative to bcc Rb, fcc Pb and F₂ molecules.", "The gap of a halide in r²SCAN is typically 25 to 35% too narrow, by our tests."], "structure": {"cell": {"a": 6.173, "c": 4.767}, "sites": [["Rb", "2d", "1/3", "2/3", 0.2922], ["Pb", "1a", 0, 0, 0], ["F", "6i", 0.1641, 0.8359, 0.7667]], "relaxed_in": "r²SCAN", "before_relaxation": {"source": "a calculated one, made by putting other elements into a structure from the Materials Project or the Crystallography Open Database and relaxing it with the learned potential PET-OMat", "space_group": "P-3m1", "cell": {"a": 6.308, "c": 4.977}, "sites": [["Rb", "2d", "1/3", "2/3", 0.3037], ["Pb", "1a", 0, 0, 0], ["F", "6i", 0.1626, 0.8374, 0.7712]]}}, "values": {"formation_energy_eV_per_atom": -2.636, "energy_above_hull_meV_per_atom": 0, "cohesive_energy_eV_per_atom": 3.7, "band_gap_eV": 4.38, "gap_is_direct": false, "least_direct_gap_eV": 4.41, "density_g_per_cm3": 5.2, "volume_Å3_per_atom": 17.48, "magnetic_order": "none", "formation_energy_with_spin_orbit_eV_per_atom": -2.604, "band_gap_with_spin_orbit_eV": 4.39, "least_direct_gap_with_spin_orbit_eV": 4.42, "dimensions_of_bonding": 3, "is_polar": false, "nearest_neighbours_Å": {"Pb–F": 2.08, "Rb–F": 2.9}, "neighbours": {"Rb": "12 F (3 at 2.90, 3 at 3.09 and 6 at 3.10 Å) [RbF₁₂ anticuboctahedron]", "Pb": "6 F at 2.08 Å [PbF₆ octahedron, angles 86 to 94°]", "F": "1 Pb at 2.08 Å and 4 Rb (1 at 2.90, 1 at 3.09 and 2 at 3.10 Å)"}, "shortest_distances_of_other_pairs_Å": {"Rb–Pb": 3.83}, "lowest_mixture_of_other_formulas": [{"formula": "Rb3PbF7", "space_group": "Cm", "share_of_atoms": 0.611, "formation_energy_eV_per_atom": -2.663, "structure_is_from": "Alexandria"}, {"formula": "RbPbF5", "space_group": "P-1", "share_of_atoms": 0.389, "formation_energy_eV_per_atom": -2.449, "structure_is_by_analogy": true}], "energy_above_that_mixture_meV_per_atom": -56}, "notes_on_the_results": {"notes": ["Learned potentials relaxed some other structures of this formula and put them higher, and DFT didn't calculate them, so one may still be lower. The nearest are in space groups P6_3mc and Fm-3m, and are estimated to lie about 20 and 50 meV per atom higher.", "The relaxed crystal is itself among the listed phases, one built by analogy with a form of Rb₂SnF₆.", "No moments survive from a start with parallel spins.", "The band gap is indirect, from M to Γ. The least direct gap lies at Γ."]}, "run_times": {"relaxation_and_ground_state": ["r²SCAN single point, 3 runs (9 atoms): from 3 s (48 k-points) to 9 s (252 k-points) on 4 vCPUs, summing to 16 s.", "r²SCAN relaxation (9 atoms, 80 k-points, 5 steps): 7 s on 4 vCPUs (Intel Xeon).", "r²SCAN single point with band energies, 2 runs (9 atoms, 80 k-points): 4 s (bands at 21 k-points) and 6 s (bands at 68 k-points) on 4 vCPUs (AMD EPYC).", "r²SCAN+SOC single point with band energies (9 atoms, 48 k-points, bands at 10 k-points): 7 s on 4 vCPUs (AMD EPYC).", "Together these used 2.7 vCPU-minutes."]}}